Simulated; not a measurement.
{"formula": "AgCrSe2", "space_group": "R3m", "property": "band gap and magnetic moments under pressure", "method": {"name": "r²SCAN, from cells of slightly less and more volume with the shape and atoms relaxed, at 0 K", "program": "dft", "known_error": "In our tests of r²SCAN on nine mostly stiff crystals without moments, the gap's dE/d ln V was on average 1.0 eV from the measured one and its dE/dP 7 meV per GPa, though a soft crystal's error per GPa can be many times that, and those tests say nothing of a magnet's slopes."}, "notes": ["The remaining notes are on the crystal's structure and ground state.", "r²SCAN can choose the wrong magnetic order, or give one to a crystal that really has none."], "caution": "Some of these results are doubtful; see the notes after them.", "values": {"gap_slope_with_pressure_meV_per_GPa": 1.2, "gap_slope_with_log_volume_eV": -0.08, "least_direct_gap_slope_with_log_volume_eV": -0.33, "log_moment_slope_with_log_volume": 0.55, "hydrostatic_bulk_modulus_GPa": 69.5}, "structure": {"cell": {"a": 3.729, "c": 21.108}, "sites": [["Ag", "3a", 0, 0, 0], ["Cr", "3a", 0, 0, 0.1511], ["Se", "3a", 0, 0, 0.417], ["Se", "3a", 0, 0, 0.8801]], "relaxed_in": "r²SCAN", "starting_structure": "a measured one from the Crystallography Open Database"}, "measured": ["The measured bulk modulus is about 57.8 GPa, at room temperature, from ultrasonic speeds of sound (Xie et al., Journal of Materials Chemistry C, 2019).", "Crystals usually soften as they warm, so a modulus that is measured at room temperature tends to lie below the true one at 0 K."], "ground_state": {"method": "r²SCAN", "program": "dft", "energy_above_hull_meV_per_atom": 0, "band_gap_eV": 0.83, "magnetic_order": "antiferromagnetic"}, "notes_on_the_results": {"notes": ["With 2% less and more volume (steps of 0.02 in ln V), and the shape and atoms relaxed, in the same magnetic order, the pressure changes by +1.45 and −1.33 GPa, which is a bulk modulus of 69.5 GPa. Each 1% of volume changes a by 0.41% and c by 0.17%.", "The r²SCAN gap changes by 0 meV when squeezed and by −3 meV when stretched, so dE/d ln V is −0.08 eV and dE/dP is 1.2 meV per GPa. The two sides differ, so that slope is rough.", "The least direct gap changes by +6 meV when squeezed and by −8 meV when stretched, so its dE/d ln V is −0.33 eV and its dE/dP is 4.7 meV per GPa.", "The integral of the spin density's size, which is 0.89 μB per atom, changes by −1.09% when squeezed and by +1.12% when stretched, so d ln m/d ln V is 0.55.", "A slope of under 1 eV in the volume is within the method's error, so even its sign is unsure.", "The remaining notes are on the crystal's structure and ground state.", "Learned potentials relaxed some other structures of this formula and put them higher, and DFT didn't calculate them, so one may still be lower.", "Without a U, the gap in r²SCAN of a compound with moments on an open d shell can be several times too narrow."]}, "run_times": {"this_property": ["r²SCAN relaxation in a fixed cell, 5 runs (8 atoms, 256 k-points, spin-polarised): from 10 s (1 step) to 20 s (4 steps) on 16 vCPUs (AMD EPYC), summing to 71 s.", "r²SCAN single point with band energies, 3 runs (8 atoms, 256 k-points, bands at 22 k-points, spin-polarised): 16 to 24 s each on 4 vCPUs (AMD EPYC), summing to 56 s.", "Together these used 23 vCPU-minutes."]}}